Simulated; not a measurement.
{"formula": "U3Cu3Sb4", "space_group": "I-43d", "property": "relaxed structure and formation energy", "method": {"name": "r²SCAN", "program": "dft", "known_error": "On compounds of Pa to Cm in our tests, with or without rVV10, it missed over 50 measured formation enthalpies by 0.07 to 0.08 eV per atom and 147 volumes by 2.2% on average. Its competing phases and elements may have used any of our builds. Put on one zero, their energies agreed within 0.13 meV per atom in nine of ten, but about one magnetic run in fifty ended in another state."}, "notes": ["A learned potential took the relaxation's first steps, and DFT finished it. No distortion of lower symmetry was looked for, except any that an order of spins or orbitals brings, so the crystal may be unstable against one.", "The hull is built from a list of measured and predicted phases of these elements, in the same method. Most of those were relaxed by a learned potential and then loosely by DFT, which in a few left the potential's cell as it was.", "In our tests the cohesive energies of 22 transition metals missed by 0.4 eV per atom on average, and a compound carries its elements' errors in proportion.", "In our tests the cohesive energies of Th to Cm missed by up to 1 eV per atom.", "The formation energy is relative to α-U, fcc Cu and rhombohedral Sb.", "Our list of phases has no other structure of this formula, so none was compared.", "A partly filled 5f shell has several states in r²SCAN, and a calculation can end in one that is up to 0.1 eV per atom above the lowest, with another gap and another ranking of the magnetic orders. In our tests, r²SCAN's volumes for metals with moments on uranium ran from 4% too small to 7% too large.", "The moments on uranium are the spins alone, without the orbital moment, which opposes the spin and is usually as large or larger. The real moments on uranium, and their order, may be quite different, and in many such metals they vanish.", "Uranium has no stable isotope, so this crystal is radioactive.", "r²SCAN can give a metal moments that are too large, or that the real one lacks, and can choose the wrong order."], "caution": "Some of these results are doubtful; see the notes after them.", "structure": {"cell": {"a": 9.698}, "sites": [["U", "12a", 0.375, 0, 0.25], ["Cu", "12b", 0.875, 0, 0.25], ["Sb", "16c", 0.0806, 0.0806, 0.0806]], "relaxed_in": "r²SCAN", "before_relaxation": {"source": "a calculated one from the Materials Project", "left_out_as_compressed": true, "compared_with": "the relaxed cell, which is over 3% larger"}}, "values": {"formation_energy_eV_per_atom": -0.488, "energy_above_hull_meV_per_atom": 0, "cohesive_energy_eV_per_atom": 4.31, "band_gap_eV": 0.0, "states_at_fermi_level_per_eV_per_atom": 0.05, "unenhanced_sommerfeld_coefficient_mJ_per_K2_per_mol_of_atoms": 0.11, "density_g_per_cm3": 10.13, "volume_Å3_per_atom": 22.8, "magnetic_order": "antiferromagnetic", "kind_of_order_is_decided_in_this_method": false, "net_moment_μB_per_formula_unit": 0.0, "formation_energy_with_spin_orbit_eV_per_atom": -0.463, "band_gap_with_spin_orbit_eV": 0.0, "states_at_fermi_level_with_spin_orbit_per_eV_per_atom": null, "dimensions_of_bonding": 3, "is_polar": false, "nearest_neighbours_Å": {"Cu–Sb": 2.7, "U–Cu": 2.97}, "neighbours": {"U": "4 Cu at 2.97 Å and 8 Sb (4 at 3.33 and 4 at 3.39 Å)", "Cu": "4 Sb at 2.70 Å and 4 U at 2.97 Å", "Sb": "3 Cu at 2.70 Å and 6 U (3 at 3.33 and 3 at 3.39 Å)"}, "shortest_distances_of_other_pairs_Å": {"Sb–Sb": 3.64}, "lowest_mixture_of_other_formulas": null, "energy_above_that_mixture_meV_per_atom": null}, "measured": ["The measured magnetic order is ferromagnetic, at low temperature (quoted by Klimczuk et al., arXiv:0804.0393, 2008).", "The measured Curie temperature is 88 K (quoted by Klimczuk et al., arXiv:0804.0393, 2008).", "A real order can be non-collinear, or repeat over a longer distance than any of the few arrangements that are calculated."], "notes_on_the_results": {"notes": ["The values with spin–orbit coupling rest on a further run, with no atom moved and the spins started along c. All the others leave it out. With Pa to Cm we haven't tested the coupling's effect on the formation energy against measurement, and it can differ much between functionals and between programs. The states vary steeply with energy near the Fermi level, so their average can be far from the density at that level itself.", "The states at the Fermi level are averaged over about 0.1 eV. Its bands overlap so little that this average may be what gives it most of them, so they and the Sommerfeld coefficient are only rough.", "The relaxed crystal is itself among the listed phases, one from the Materials Project, and the Materials Project or the COD lists a sample in its space group.", "The magnetic order is undecided, since the lowest states are too close to rank with confidence.", "In its magnetic order, a distortion shifts atoms by up to 0.05 Å, which is averaged out in the structure that is given.", "Any gap is under 0.05 eV, as the valence and conduction bands touch or nearly do. DFT can miss strong correlation in the 5f bands of uranium, so the real states at the Fermi level may be quite different.", "With spin–orbit coupling it has no gap, as the valence and conduction bands overlap by at least 0.02 eV. Without it there is none, as they touch.", "Its bands, in r²SCAN, touch or overlap only slightly, and that functional can close a real gap."]}, "run_times": {"relaxation_and_ground_state": ["r²SCAN single point, 2 runs (20 atoms, spin-polarised): 2.4 min (3×3×3 k-mesh) and 6.6 min (108 k-points, light settings) on 4 vCPUs (AMD EPYC).", "r²SCAN single point, 8 runs (spin-polarised): from 79 s (20 atoms, 5×5×5 k-mesh, light settings) to 24 min (40 atoms, 54 k-points, light settings) on 16 vCPUs (AMD EPYC), summing to 50 min.", "r²SCAN single point, 2 runs (20 atoms, spin-polarised): 21 min (5×5×5 k-mesh, light settings) and 51 min (6×6×6 k-mesh) on 32 vCPUs.", "r²SCAN relaxation (20 atoms, 5×5×5 k-mesh, spin-polarised, 6 steps): 7.3 min on 16 vCPUs (AMD EPYC).", "r²SCAN relaxation, 2 runs (spin-polarised): 71 min (20 atoms, 5×5×5 k-mesh, 7 steps) and 4.0 h (40 atoms, 48 k-points, 10 steps) on 32 vCPUs (AMD EPYC).", "r²SCAN single point (20 atoms, 5×5×5 k-mesh, light settings): 31 s on 4 vCPUs (AMD EPYC).", "r²SCAN single point, 3 runs (40 atoms, spin-polarised): from 5.0 min (64 k-points, light settings) to 16 min (108 k-points) on 16 vCPUs (AMD EPYC), summing to 34 min.", "r²SCAN single point, with its SCF unconverged, 2 runs (20 atoms, spin-polarised): 12 min (5×5×5 k-mesh, light settings) and 24 min (6×6×6 k-mesh) on 16 vCPUs (AMD EPYC).", "r²SCAN relaxation, with its SCF unconverged, 3 runs (spin-polarised): from 13 min (20 atoms, 5×5×5 k-mesh) to 5.7 h (40 atoms, 108 k-points) on 16 vCPUs (AMD EPYC), summing to 6.6 h.", "r²SCAN relaxation, out of memory (40 atoms, 108 k-points, spin-polarised): 7 s on 32 vCPUs (AMD EPYC).", "r²SCAN relaxation, unfinished (40 atoms, 108 k-points, spin-polarised): 7.9 h on 16 vCPUs (AMD EPYC).", "r²SCAN single point with band energies, 2 runs (40 atoms, 108 k-points, spin-polarised): 20 min (bands at 33 k-points) and 20 min (bands at 181 k-points) on 16 vCPUs (AMD EPYC).", "r²SCAN single point with density of states, with its SCF unconverged (40 atoms, 24 k-points, 192-point k-mesh for the density of states, spin-polarised): 14 min on 16 vCPUs (AMD EPYC).", "r²SCAN single point with density of states (40 atoms, 24 k-points, 192-point k-mesh for the density of states, spin-polarised): 47 min on 32 vCPUs (AMD EPYC).", "r²SCAN+SOC single point with density of states (40 atoms, 24 k-points, 192-point k-mesh for the density of states): 23 min on 16 vCPUs (AMD EPYC).", "r²SCAN+SOC single point with band energies (40 atoms, 24 k-points, bands at 11 k-points): 11 min on 16 vCPUs (AMD EPYC).", "Together these used 519 vCPU-hours."]}}